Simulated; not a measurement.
{"formula": "GaSiAsTe", "space_group": "P3m1", "property": "relaxed structure and formation energy", "method": {"name": "r²SCAN+rVV10", "program": "dft", "known_error": "On layered crystals in our tests, it missed measured formation enthalpies by 0.08 eV per atom and volumes by 1.9% on average. Its competing phases and elements may have used any of our builds. Put on one zero, their energies agreed within 0.13 meV per atom in nine of ten, but about one magnetic run in fifty ended in another state."}, "notes": ["A learned potential took the relaxation's first steps, and DFT finished it. No distortion of lower symmetry was looked for, except any that an order of spins or orbitals brings, so the crystal may be unstable against one.", "The values with spin–orbit coupling rest on a further run, with no atom moved. All the others leave it out.", "The hull is built from a list of measured and predicted phases of these elements, in the same method. Most of those were relaxed by a learned potential and then loosely by DFT, which in a few left the potential's cell as it was.", "Our list of phases has no other structure of this formula, so none was compared."], "caution": "Some of these results are doubtful; see the notes after them.", "values": {"formation_energy_eV_per_atom": -0.178, "energy_above_hull_meV_per_atom": 93, "cohesive_energy_eV_per_atom": 3.53, "band_gap_eV": 0.49, "gap_is_direct": true, "least_direct_gap_eV": 0.49, "density_g_per_cm3": 4.74, "volume_Å3_per_atom": 26.32, "magnetic_order": "none", "formation_energy_with_spin_orbit_eV_per_atom": -0.174, "band_gap_with_spin_orbit_eV": 0.43, "least_direct_gap_with_spin_orbit_eV": 0.43, "dimensions_of_bonding": 2, "is_polar": true, "nearest_neighbours_Å": {"Ga–Si": 2.37, "Si–As": 2.45, "Ga–Te": 2.6}, "neighbours": {"Ga": "1 Si at 2.37 Å and 3 Te at 2.60 Å [GaSiTe₃, with angles of 96 and 121°]", "Si": "1 Ga at 2.37 Å and 3 As at 2.45 Å [SiAs₃, with angles of 104°]", "As": "3 Si at 2.45 Å", "Te": "3 Ga at 2.60 Å"}, "shortest_distances_of_other_pairs_Å": {"Ga–Ga": 3.86, "Si–Si": 3.86}, "lowest_mixture_of_other_formulas": [{"formula": "Ga7Te10", "space_group": "R32", "share_of_atoms": 0.425, "formation_energy_eV_per_atom": -0.388, "structure_is_from": "the Materials Project"}, {"formula": "SiAs", "space_group": "Cmc2_1", "share_of_atoms": 0.35, "formation_energy_eV_per_atom": -0.113, "structure_is_by_analogy": true}, {"formula": "GaAs", "space_group": "F-43m", "share_of_atoms": 0.15, "formation_energy_eV_per_atom": -0.441, "structure_is_from": "the Materials Project"}, {"formula": "Si", "share_of_atoms": 0.075}], "energy_above_that_mixture_meV_per_atom": 93}, "structure": {"cell": {"a": 3.864, "c": 8.142}, "sites": [["Ga", "1a", 0, 0, 0], ["Si", "1a", 0, 0, 0.2915], ["As", "1b", "1/3", "2/3", 0.417], ["Te", "1c", "2/3", "1/3", 0.8356]], "relaxed_in": "r²SCAN+rVV10", "before_relaxation": {"source": "a calculated one from the Alexandria database", "space_group": "P3m1", "cell": {"a": 3.904, "c": 8.819}, "sites": [["Ga", "1a", 0, 0, 0], ["Si", "1a", 0, 0, 0.2721], ["As", "1b", "1/3", "2/3", 0.3906], ["Te", "1c", "2/3", "1/3", 0.8453]]}}, "notes_on_the_results": {"notes": ["With a gap as narrow as this crystal's, r²SCAN+rVV10 can put the wrong valley lowest, as it does in Ge.", "Through its 3 Te, Ga shares corners with 6 Ga (Ga–Te–Ga 96°). Through its 3 As, Si shares corners with 6 Si (Si–As–Si 104°).", "The strongest bonds, judged by their lengths, form layers, and the shortest contact between those is As–Te at 4.07 Å.", "The formation energy is relative to α-Ga, diamond Si, grey As and trigonal Te.", "No moments survive from a start with parallel spins.", "The band gap is direct, at A.", "In r²SCAN+rVV10, a gap as narrow as this crystal's is often half the real one, or less."]}, "run_times": {"relaxation_and_ground_state": ["The learned potential PET-MAD, first guess at the structure, which DFT may not use (4 atoms): 12 s on 4 vCPUs (AMD EPYC).", "r²SCAN+rVV10 single point, 2 runs (4 atoms): 8 s (144 k-points) and 10 s (108 k-points, spin-polarised) on 4 vCPUs (Intel Xeon).", "r²SCAN+rVV10 relaxation, 3 runs (4 atoms): from 20 s (108 k-points, 8 steps) to 27 s (450 k-points, 6 steps) on 4 vCPUs (Intel Xeon), summing to 71 s.", "r²SCAN+rVV10 single point with band energies, 3 runs (4 atoms, 243 k-points): from 9 s (bands at 11 k-points) to 17 s (bands at 38 k-points) on 4 vCPUs (Intel Xeon), summing to 39 s.", "r²SCAN+rVV10+SOC single point with band energies (4 atoms, 144 k-points, bands at 8 k-points): 19 s on 4 vCPUs (Intel Xeon).", "Together these used 11 vCPU-minutes."]}}